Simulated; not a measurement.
{"formula": "CaAc2PtO6", "space_group": "P2_1/c", "property": "electric field gradients and quadrupole couplings", "method": {"name": "r²SCAN", "program": "dft", "known_error": "In our tests on 74 crystals, 83 quadrupole couplings of various elements lay typically 10% from the measured ones, and within 25% four times in five, though small ones can be far off."}, "notes": ["The gradients are for atoms at rest. Vzz is the tensor's principal value of largest size. A coupling is the size of eQVzz/h, for the isotope's tabulated quadrupole moment Q (Stone, IAEA, INDC(NDS)-0833, 2021). A site's number counts its element's sites in the structure's order.", "Spin–orbit coupling is left out, which can move the gradients at and beside Pt. In our tests it moved some heavy elements' by next to nothing, and Bi's in Bi₂Se₃ by over half.", "We haven't compared a gradient at Ac with measurement, so the known error doesn't cover it.", "The remaining notes are on the crystal's structure and ground state.", "In our tests on compounds of Rh, Ir, Pd, Pt or Au with oxygen or a halogen, the gap in r²SCAN was typically 30 to 50% narrower than HSE06's, which may itself be too wide.", "With spin–orbit coupling a gap in r²SCAN is usually too narrow, so it needn't be nearer the real one than the gap without."], "caution": "Some of these results are doubtful; see the notes after them.", "values": {"sites": {"Ca": {"Vzz_1e21_V_per_m2": 0.3, "asymmetry": 0.87, "isotope": "43Ca", "quadrupole_coupling_size_MHz": 0.293, "highest_NQR_line_MHz": 0.058}, "Pt": {"Vzz_1e21_V_per_m2": null}, "Ac": {"Vzz_1e21_V_per_m2": -24.3, "asymmetry": 0.26}, "O1": {"Vzz_1e21_V_per_m2": 10.4, "asymmetry": 0.12, "Vzz_axis": "towards a neighbouring Pt", "isotope": "17O", "quadrupole_coupling_size_MHz": 6.44, "highest_NQR_line_MHz": 1.93}, "O2": {"Vzz_1e21_V_per_m2": 10.3, "asymmetry": 0.25, "Vzz_axis": "towards a neighbouring Pt", "isotope": "17O", "quadrupole_coupling_size_MHz": 6.35, "highest_NQR_line_MHz": 1.88}, "O3": {"Vzz_1e21_V_per_m2": 10.4, "asymmetry": 0.28, "Vzz_axis": "towards a neighbouring Pt", "isotope": "17O", "quadrupole_coupling_size_MHz": 6.41, "highest_NQR_line_MHz": 1.89}}}, "structure": {"cell": {"a": 5.837, "b": 5.947, "c": 10.109, "beta": 124.85}, "sites": [["Ca", "2a", 0, 0, 0], ["Pt", "2d", 0.5, 0, 0.5], ["Ac", "4e", 0.261, 0.0454, 0.7503], ["O", "4e", 0.1782, 0.0253, 0.2645], ["O", "4e", 0.2672, 0.6962, 0.0449], ["O", "4e", 0.3562, 0.2225, 0.0483]], "relaxed_in": "r²SCAN", "starting_structure": "a calculated one from the Alexandria database"}, "ground_state": {"method": "r²SCAN", "program": "dft", "energy_above_hull_meV_per_atom": 0, "magnetic_order": "none"}, "notes_on_the_results": {"notes": ["In 10²¹ V/m², Vzz comes out as +1.51 (asymmetry 0.98) at Pt. That isn't given as a value, since it's what is left of large parts that cancel, on which our codes have disagreed.", "By Löwdin's projections, O1's p orbital along the axis of Vzz holds 1.48 electrons, and the two across it 1.72 each on average; O2's p orbital along the axis of Vzz holds 1.48 electrons, and the two across it 1.72 each on average; O3's p orbital along the axis of Vzz holds 1.48 electrons, and the two across it 1.72 each on average. These counts move charge from anions to cations, so they compare only between sites with like neighbours, and to about 0.03 electron. In our tests such counts followed large changes of a gradient, but not always those of about 10%.", "Where the asymmetry is near 1, Vzz's sign and axis say little."]}, "run_times": {"this_property": ["r²SCAN single point with electric field gradients (20 atoms, 140 k-points): 32 s on 16 vCPUs (Intel Xeon).", "r²SCAN single point (20 atoms, 140 k-points): 35 s on 16 vCPUs (Intel Xeon).", "Together these used 18 vCPU-minutes."]}}